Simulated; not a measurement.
{"formula": "Bi3InS6", "space_group": "Cmc2_1", "property": "Bader charges", "method": {"name": "r²SCAN+rVV10, with Bader's analysis of the density", "program": "our DFT code", "known_error": "In our tests on over 100 crystals, our DFT code's and VASP's mean charges of an element differed by 0.01 e in the median, and by about 0.3 e at most, in perchlorates, where our DFT code's match a calculation with all the electrons."}, "notes": ["A Bader charge is not an oxidation state: in a salt it's usually smaller, and in an alloy it also counts how the atoms share the space.", "Our own script averages the atoms' charges, and gives any maximum of the density on a bond between two like atoms of a non-metal or metalloid to those atoms.", "The values leave out spin–orbit coupling.", "The remaining notes are on the crystal's structure and ground state.", "Without spin–orbit coupling, the gap in r²SCAN+rVV10 of a compound of Pb, Bi or Po can be far wider than the real one, as it is in PbTe and Bi₂Te₃.", "With spin–orbit coupling a gap in r²SCAN+rVV10 is usually too narrow, so it needn't be nearer the real one than the gap without."], "values": {"mean_charges_e": {"Bi": 1.43, "In": 1.32, "S": -0.94}, "mean_basin_volumes_Å3": {"Bi": 21.9, "In": 19.3, "S": 27.8}}, "structure": {"cell": {"a": 11.064, "b": 13.673, "c": 6.662}, "sites": [["Bi", "4a", 0, 0.0997, 0], ["Bi", "8b", 0.1879, 0.3968, 0.0693], ["In", "4a", 0, 0.3024, 0.6058], ["S", "4a", 0, 0.2775, 0.2459], ["S", "4a", 0, 0.4632, 0.7747], ["S", "8b", 0.1617, 0.03, 0.2828], ["S", "8b", 0.1707, 0.2299, 0.7981]], "relaxed_in": "r²SCAN+rVV10", "starting_structure": "a calculated one from the Alexandria database"}, "ground_state": {"method": "r²SCAN+rVV10", "program": "our DFT code", "energy_above_hull_meV_per_atom": 61, "magnetic_order": "none"}, "run_times": {"this_property": ["Our DFT code, r²SCAN+rVV10 single point with Bader charges (20 atoms, 90 k-points): 19 s on 16 vCPUs (AMD EPYC)."]}}